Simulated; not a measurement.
{"formula": "Ti2Mn2RhIrSi2", "space_group": "P-4m2", "property": "Bader charges", "method": {"name": "r²SCAN, with Bader's analysis of the density", "program": "our DFT code", "known_error": "In our tests on over 100 crystals, our DFT code's and VASP's mean charges of an element differed by 0.01 e in the median, and by about 0.3 e at most, in perchlorates, where our DFT code's match a calculation with all the electrons."}, "notes": ["A Bader charge is not an oxidation state: in a salt it's usually smaller, and in an alloy it also counts how the atoms share the space.", "Our own script averages the atoms' charges, and gives any maximum of the density on a bond between two like atoms of a non-metal or metalloid to those atoms.", "The values leave out spin–orbit coupling.", "The remaining notes are on the crystal's structure and ground state.", "In an intermetallic compound, boride, carbide or silicide of a transition metal, the gap in r²SCAN can be too wide as well as too narrow."], "values": {"mean_charges_e": {"Ti": 1.42, "Mn": -0.06, "Rh": -1.29, "Ir": -1.8, "Si": 0.19}, "mean_basin_volumes_Å3": {"Ti": 8.5, "Mn": 11.6, "Rh": 17.1, "Ir": 19.6, "Si": 12.0}}, "structure": {"cell": {"a": 4.149, "c": 5.868}, "sites": [["Ti", "2g", 0, 0.5, 0.2479], ["Mn", "1a", 0, 0, 0], ["Mn", "1c", 0.5, 0.5, 0.5], ["Rh", "1b", 0.5, 0.5, 0], ["Ir", "1d", 0, 0, 0.5], ["Si", "2g", 0, 0.5, 0.7499]], "relaxed_in": "r²SCAN", "starting_structure": "a calculated one from the Open Quantum Materials Database"}, "ground_state": {"method": "r²SCAN", "program": "our DFT code", "energy_above_hull_meV_per_atom": 73, "magnetic_order": "none"}, "run_times": {"this_property": ["Our DFT code, r²SCAN single point with Bader charges (8 atoms, 392 k-points): 27 s on 4 vCPUs (AMD EPYC)."]}}